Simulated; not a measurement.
{"formula": "Ti3Ga2Al", "space_group": "C2/c", "property": "relaxed structure and formation energy", "method": {"name": "r²SCAN", "program": "dft", "known_error": "On alloys and other crystals with few anions or none in our tests, it missed measured formation enthalpies by 0.05 eV per atom and volumes by 1.5% on average. Its competing phases and elements may have used any of our builds. Put on one zero, their energies agreed within 0.13 meV per atom in nine of ten, but about one magnetic run in fifty ended in another state."}, "notes": ["A learned potential took the relaxation's first steps, and DFT finished it. No distortion of lower symmetry was looked for, except any that an order of spins or orbitals brings, so the crystal may be unstable against one.", "The hull is built from a list of measured and predicted phases of these elements, in the same method. Most of those were relaxed by a learned potential and then loosely by DFT, which in a few left the potential's cell as it was.", "In our tests the cohesive energies of 22 transition metals missed by 0.4 eV per atom on average, and a compound carries its elements' errors in proportion.", "The states at the Fermi level are averaged over about 0.1 eV.", "A label such as Ti1 counts that element's sites, in the structure's order.", "The formation energy is relative to ω-Ti (lower in r²SCAN than its usual form), α-Ga and fcc Al."], "values": {"formation_energy_eV_per_atom": -0.461, "energy_above_hull_meV_per_atom": 45, "cohesive_energy_eV_per_atom": 4.35, "band_gap_eV": 0.0, "states_at_fermi_level_per_eV_per_atom": 0.42, "unenhanced_sommerfeld_coefficient_mJ_per_K2_per_mol_of_atoms": 0.99, "density_g_per_cm3": 5.43, "volume_Å3_per_atom": 15.81, "magnetic_order": "none", "dimensions_of_bonding": 3, "is_polar": false, "nearest_neighbours_Å": {"Ti–Al": 2.66, "Ti–Ga": 2.69}, "neighbours": {"Ti1": "4 Al (1 at 2.66, 1 at 2.71 and 2 at 2.94 Å), 4 Ga (2 at 2.70 and 2 at 2.81 Å) and 4 Ti (2 at 2.91 and 2 at 2.94 Å) [cuboctahedron]", "Ti2": "2 Al at 2.67 and 2.90 Å, 6 Ga at 2.69 to 3.07 Å and 4 Ti (2 at 2.91 and 2 at 2.93 Å) [anticuboctahedron]", "Ga": "8 Ti at 2.69 to 3.07 Å, 1 Al at 2.82 Å and 3 Ga (1 at 2.88 and 2 at 2.93 Å) [anticuboctahedron]", "Al": "8 Ti at 2.66 to 2.94 Å, 2 Ga at 2.82 Å and 2 Al at 2.92 Å [cuboctahedron]"}, "lowest_mixture_of_other_formulas": [{"formula": "TiGa", "space_group": "P4/mmm", "share_of_atoms": 0.417, "formation_energy_eV_per_atom": -0.527, "structure_is_from": "the Materials Project"}, {"formula": "Ti5Ga3", "space_group": "I4/mcm", "share_of_atoms": 0.333, "formation_energy_eV_per_atom": -0.507, "structure_is_from": "the Materials Project"}, {"formula": "TiAl2", "space_group": "I4_1/amd", "share_of_atoms": 0.25, "formation_energy_eV_per_atom": -0.471, "structure_is_from": "the Materials Project"}], "energy_above_that_mixture_meV_per_atom": 45}, "structure": {"cell": {"a": 13.862, "b": 5.373, "c": 5.215, "beta": 102.37}, "sites": [["Ti", "4e", 0, 0.1269, 0.25], ["Ti", "8f", 0.1683, 0.3763, 0.5793], ["Ga", "8f", 0.1643, 0.1234, 0.0487], ["Al", "4e", 0, 0.6222, 0.25]], "relaxed_in": "r²SCAN", "before_relaxation": {"source": "a calculated one from the Alexandria database", "space_group": "C2/c", "cell": {"a": 13.963, "b": 5.401, "c": 5.233, "beta": 102.27}, "sites": [["Ti", "4e", 0, 0.1264, 0.25], ["Ti", "8f", 0.1677, 0.3757, 0.5777], ["Ga", "8f", 0.1646, 0.1235, 0.0502], ["Al", "4e", 0, 0.622, 0.25]]}}, "notes_on_the_results": {"notes": ["Another structure of this formula, one built by analogy with a form of Ti₃VGa₂, in space group Cmmm, lies 39 meV per atom below the crystal. That structure has a formation energy of −0.501 eV per atom and 15.6 Å³ per atom, and is listed with 6 atoms in its primitive cell. On its own mesh of k-points, that structure's gap is zero in r²SCAN.", "No lower state came from starting with parallel or opposed spins."]}, "run_times": {"relaxation_and_ground_state": ["The learned potential PET-MAD, first guess at the structure, which DFT may not use (12 atoms): 13 s on 4 vCPUs (AMD EPYC).", "r²SCAN single point, 3 runs (12 atoms): from 7 s (192 k-points, light settings) to 18 s (60 k-points, spin-polarised) on 4 vCPUs, summing to 39 s.", "r²SCAN single point, 9 runs: from 5 s to 27 s (both of those: 12 atoms, 200 k-points, spin-polarised, light settings) on 16 vCPUs, summing to 2.1 min.", "r²SCAN relaxation (12 atoms, 224 k-points, 7 steps): 9 s on 16 vCPUs (AMD EPYC).", "r²SCAN single point with band energies (12 atoms, 240 k-points, bands at 310 k-points): 14 s on 16 vCPUs (Intel Xeon).", "Together these used 43 vCPU-minutes."]}}